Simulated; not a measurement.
{"formula": "W2SeS3", "space_group": "P-6m2", "property": "electric field gradients and quadrupole couplings", "method": {"name": "r²SCAN+rVV10", "program": "dft", "known_error": "In our tests on 74 crystals, 83 quadrupole couplings of various elements lay typically 10% from the measured ones, and within 25% four times in five, though small ones can be far off."}, "notes": ["The gradients are for atoms at rest. Vzz is the tensor's principal value of largest size. A coupling is the size of eQVzz/h, for the isotope's tabulated quadrupole moment Q (Stone, IAEA, INDC(NDS)-0833, 2021). A site's number counts its element's sites in the structure's order.", "Spin–orbit coupling is left out, which can move the gradients at and beside W. In our tests it moved some heavy elements' by next to nothing, and Bi's in Bi₂Se₃ by over half.", "We haven't compared a gradient at W1, W2 and W3 with measurement, so the known error doesn't cover it.", "The remaining notes are on the crystal's structure and ground state.", "With spin–orbit coupling a gap in r²SCAN+rVV10 is usually too narrow, so it needn't be nearer the real one than the gap without."], "caution": "The crystal's structure or ground state is in some doubt; see the notes after the results.", "values": {"sites": {"W1": {"Vzz_1e21_V_per_m2": -18.3, "asymmetry": 0.0}, "W2": {"Vzz_1e21_V_per_m2": -13.5, "asymmetry": 0.0}, "W3": {"Vzz_1e21_V_per_m2": -18.3, "asymmetry": 0.0}, "Se": {"Vzz_1e21_V_per_m2": -6.78, "asymmetry": 0.0}, "S1": {"Vzz_1e21_V_per_m2": -5.0, "asymmetry": 0.0, "Vzz_axis": "along c", "isotope": "33S", "quadrupole_coupling_size_MHz": 8.39, "highest_NQR_line_MHz": 4.2}, "S2": {"Vzz_1e21_V_per_m2": -4.94, "asymmetry": 0.0, "Vzz_axis": "along c", "isotope": "33S", "quadrupole_coupling_size_MHz": 8.28, "highest_NQR_line_MHz": 4.14}, "S3": {"Vzz_1e21_V_per_m2": -5.0, "asymmetry": 0.0, "Vzz_axis": "along c", "isotope": "33S", "quadrupole_coupling_size_MHz": 8.39, "highest_NQR_line_MHz": 4.2}}}, "structure": {"cell": {"a": 3.2, "c": 25.322}, "sites": [["W", "1a", 0, 0, 0], ["W", "1b", 0, 0, 0.5], ["W", "2h", "1/3", "2/3", 0.2457], ["Se", "2h", "1/3", "2/3", 0.4328], ["S", "2g", 0, 0, 0.1844], ["S", "2g", 0, 0, 0.307], ["S", "2h", "1/3", "2/3", 0.0613]], "relaxed_in": "r²SCAN+rVV10", "starting_structure": "a calculated one from the Alexandria database"}, "ground_state": {"method": "r²SCAN+rVV10", "program": "dft", "energy_above_hull_meV_per_atom": 10, "magnetic_order": "none"}, "notes_on_the_results": {"notes": ["By Löwdin's projections, S1's p orbital along the axis of Vzz holds 1.56 electrons, and the two across it 1.40 each on average; S2's p orbital along the axis of Vzz holds 1.56 electrons, and the two across it 1.40 each on average; S3's p orbital along the axis of Vzz holds 1.56 electrons, and the two across it 1.40 each on average. These counts move charge from anions to cations, so they compare only between sites with like neighbours, and to about 0.03 electron. In our tests an imbalance of under 0.2 electron followed the gradient poorly.", "The remaining notes are on the crystal's structure and ground state.", "The crystal's relaxation began in space group P3m1 with 12 atoms in the primitive cell, and ended within 0.03 Å of the higher symmetry of space group P-6m2.", "At its size, the gap in r²SCAN+rVV10 is typically 20 to 40% too narrow, by our tests, and can be under half the real one."]}, "run_times": {"this_property": ["r²SCAN+rVV10 single point with electric field gradients (12 atoms, 288 k-points): 20 s on 4 vCPUs (AMD EPYC).", "r²SCAN+rVV10 single point (12 atoms, 288 k-points): 27 s on 4 vCPUs (AMD EPYC).", "Together these used 3.1 vCPU-minutes."]}}